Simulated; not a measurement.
{"material": "Sc₃RuC₄ on AlGaN₂(0001)", "family": "contacts to nitride semiconductors", "design": {"semiconductor": "AlGaN2", "face": "(0001)", "contact": "Sc3RuC4"}, "name": "Sc₃RuC₄ on AlGaN₂(0001)", "semiconductor": "AlGaN2", "semiconductor_face": "(0001)", "contact": "Sc3RuC4", "contact_structure": "relaxed from COD 4302610", "contact_space_group": "Immm", "spin": "none, so any magnetic order is left out", "terminating_element": null, "segregated_element": null, "method": "Periodic cells of alternating semiconductor and contact, each with two interfaces and its own orientation of the contact, which takes the strain. The learned potential PET-MAD chose each cell's endings and arrangement. Our DFT code then relaxed all but the semiconductor's middle in r²SCAN (PAW, 480 eV). A barrier joins r²SCAN's Fermi level to the bulk's HSE06 band edges through the electrostatic potential in that middle, with spin–orbit coupling in the valence edge. It is the named face's, and the interface energy is the mean of that face's and the opposite one's. The interface energy is against the bulk semiconductor and the strained contact, whose strain energy is the learned potential's, at the chemical potentials given, which are in the middle of any range that is left free, and against the pure element for any added atoms. That with no reservoir has each cell at the potentials that favour it least, of those that the two crystals allow with the difference between the two mixed elements held as given. A relaxation has settled once its forces are under 0.12 eV/Å and the next step promises under 0.03 eV, or once they are under 0.35 eV/Å and two steps have gained under 0.03 eV.", "check_against_measurements": {"summary": "This method failed its comparison with measurements on such contacts. Against published electron barriers of 13 contacts on GaN and AlN, it was 1.16 eV off (root mean square), though studies of n-type and p-type layers differ by more than that among themselves. Within one study, the difference between two contacts was 1.00 eV off, which is worse than the 0.42 eV of predicting none. AlGaN₂, BN, most compounds and interface energies are unchecked. That comparison came before the search was made to favour stoichiometric faces, and a rerun of most of its cases was still worse than predicting none. The calculated gaps of GaN and AlN are 3.15 and 5.61 eV, against a measured 3.43 (Liu et al., MRS Proceedings) and 6.02 (Physical Review B 82, 075208, 2010). So these values are this method's, and aren't known to be a real contact's.", "properties": {}}, "notes": ["across this face the ordered alloy is a stack of pure planes, and each face is tried with only three of its four endings, so which parent compound's layer the contact meets, and a surplus of up to a plane, needn't be a preference", "on this polar face the barrier is rough, as the potential's slope in the semiconductor's middle is followed in a straight line to the face", "every interface is clean and at 0 K; the search lets the outer 3 to 4 Å of each crystal mix, which for a reactive metal can take up most or all of the contact, as that may be only 11 Å thick", "the search is short and can miss the lowest arrangement, and the barriers have no image lowering or band bending", "the k-mesh is shifted to leave out the zone's centre, so states at a band's very edge aren't sampled; a negative barrier means that the Fermi level lies in the band, and its size is rough", "VASP supplied the band edges' small steps from the k-mesh to the true extrema, and the spin–orbit shift", "the two mixed elements' chemical potentials differ as the energies of formation of AlN and GaN do, or as nearly as the contact allows", "in choosing the cells, any more or less N than a stoichiometric face has was priced at whichever end of the semiconductor's range of chemical potentials favours it least", "AlGaN₂ is an ordered crystal, which stands for the alloy with equal parts", "the search could add or remove outer atoms, so the element that meets the contact needn't be the one that usually ends this face"], "caution": "Some of these results are doubtful; see the notes after them.", "electron_barrier_eV": 0.17, "hole_barrier_eV": 4.01, "hse06_band_gap_eV": 4.18, "interface_energy_J_per_m2": -0.04, "interface_energy_with_no_reservoir_J_per_m2": 1.97, "values_are": "means over the cells", "cells_without_a_result": 0, "barrier_standard_error_eV": 0.27, "barrier_standard_error_is": "from the 0.27 eV by which such a contact's cells usually scatter", "chemical_potentials_against_the_elements_eV": {"Al": -2.6, "Ga": -0.65, "N": -0.65, "Sc": -0.59, "Ru": -1.76, "C": -0.44}, "cells": [{"contact_face": "(001)", "contact_strains_percent": [4.1, -3.2], "area_angstrom2": 60.0, "formula": "C32Al28Ga26N61Ru8Sc33", "electron_barrier_eV": 0.17, "hole_barrier_eV": 4.01, "interface_energy_J_per_m2": -0.04, "rough_electron_barrier_at_the_opposite_face_eV": 0.76, "depth_of_the_deepest_atom_whose_bonding_differs_from_the_bulks_angstrom": 3.4, "k_mesh": [6, 2, 1], "largest_force_eV_per_angstrom": 0.102, "relaxation_settled": true, "thickest_mixed_layer_angstrom": 0.9, "contact_atoms": 73, "contact_atoms_over_3.6_angstrom_from_the_semiconductors": 41, "structure_from_the_learned_potential": {"lattice_angstrom": [[0.0, 5.448, 0.0], [-11.009, -2.724, 0.0], [-2.436, -0.567, 36.122]], "species": ["C", "C", "C", "C", "C", "C", "C", "C", "Sc", "Sc", "Sc", "Sc", "Sc", "Sc", "N", "N", "N", "N", "N", "N", "N", "Sc", "Ga", "Ga", "Ga", "Ga", "Sc", "Ga", "N", "N", "N", "N", "N", "N", "N", "Al", "Al", "Al", "Al", "Al", "Al", "Al", "N", "N", "N", "N", "N", "N", "N", "Ga", "Ga", "Ga", "Ga", "Ga", "Ga", "Ga", "N", "N", "N", "N", "N", "N", "N", "Al", "Al", "Al", "Al", "Al", "Al", "Al", "N", "N", "N", "N", "N", "N", "N", "Ga", "Ga", "Ga", "Ga", "Ga", "Ga", "Ga", "N", "N", "N", "N", "N", "N", "N", "Al", "Al", "Al", "Al", "Al", "Al", "Al", "N", "N", "N", "N", "N", "N", "N", "Ga", "Ga", "Ga", "Ga", "Ga", "Ga", "Ga", "Al", "Al", "N", "Al", "N", "N", "N", "Al", "N", "N", "Al", "N", "Al", "Al", "Sc", "N", "N", "N", "N", "N", "Sc", "Sc", "Sc", "Sc", "Sc", "Sc", "Sc", "Sc", "C", "C", "C", "C", "C", "C", "C", "C", "Ru", "Ru", "Ru", "Ru", "Sc", "Sc", "Sc", "Sc", "C", "C", "C", "C", "C", "C", "C", "C", "Sc", "Sc", "Sc", "Sc", "Sc", "Sc", "Sc", "Sc", "C", "C", "C", "C", "C", "C", "C", "C", "Ru", "Ru", "Ru", "Ru", "Sc", "Sc", "Sc", "Sc"], "cartesian_positions_angstrom": [[-4.832, -0.713, -13.805], [-1.252, 0.21, -13.827], [-9.546, -0.444, -13.814], [-2.178, 1.406, -13.828], [-7.77, 2.579, -13.775], [-4.147, 3.56, -13.757], [-6.61, 1.751, -13.723], [-10.24, 0.741, -13.696], [-1.817, 3.545, -13.039], [-9.897, 2.932, -12.93], [-4.533, 1.329, -12.828], [-6.356, 3.542, -12.268], [-8.15, 0.71, -12.264], [-1.567, 0.924, -11.842], [-6.405, -0.082, -10.829], [-4.849, 2.588, -10.785], [-1.662, 2.794, -10.757], [-3.052, 0.092, -10.719], [-10.989, -2.682, -10.684], [-7.855, 2.696, -10.675], [-9.273, 0.109, -10.56], [-4.692, -0.922, -10.003], [-6.343, 1.696, -9.919], [-3.238, 1.893, -9.91], [-9.429, 1.89, -9.864], [-1.548, 4.526, -9.88], [-10.91, -0.755, -9.846], [-7.862, -0.967, -9.841], [-6.296, 1.781, -7.969], [-3.156, 1.834, -7.972], [-1.566, 4.543, -7.952], [-9.444, 1.834, -7.92], [-7.851, -0.927, -7.911], [-4.716, -0.915, -7.914], [-11.004, -0.887, -7.809], [-3.158, 0.003, -7.329], [-7.856, 2.709, -7.314], [-4.734, 2.724, -7.324], [-6.276, -0.018, -7.304], [-11.006, -2.708, -7.285], [-1.581, 2.73, -7.288], [-9.42, 0.012, -7.276], [-9.424, 0.007, -5.417], [-6.291, 0.0, -5.438], [-7.859, 2.721, -5.445], [-3.141, 0.008, -5.457], [-4.726, 2.716, -5.453], [-0.004, -0.007, -5.423], [-1.591, 2.733, -5.429], [-11.012, -0.903, -4.756], [-7.857, -0.911, -4.747], [-9.433, 1.821, -4.742], [-4.715, -0.91, -4.762], [-6.292, 1.812, -4.748], [-1.579, 4.546, -4.742], [-3.155, 1.816, -4.747], [-11.009, -0.908, -2.798], [-7.864, -0.908, -2.798], [-9.436, 1.816, -2.798], [-4.718, -0.908, -2.798], [-6.291, 1.816, -2.798], [-1.573, 4.54, -2.798], [-3.145, 1.816, -2.798], [-9.436, 0.0, -2.226], [-6.291, 0.0, -2.226], [-7.864, 2.724, -2.226], [-3.145, 0.0, -2.226], [-4.718, 2.724, -2.226], [0.0, 0.0, -2.226], [-1.573, 2.724, -2.226], [-9.436, 0.0, -0.334], [-6.291, 0.0, -0.334], [-7.864, 2.724, -0.334], [-3.145, 0.0, -0.334], [-4.718, 2.724, -0.334], [0.0, 0.0, -0.334], [-1.573, 2.724, -0.334], [-11.009, -0.908, 0.334], [-7.864, -0.908, 0.334], [-9.436, 1.816, 0.334], [-4.718, -0.908, 0.334], [-6.291, 1.816, 0.334], [-1.573, 4.54, 0.334], [-3.145, 1.816, 0.334], [-11.009, -0.908, 2.3], [-7.864, -0.908, 2.3], [-9.436, 1.816, 2.3], [-4.718, -0.908, 2.3], [-6.291, 1.816, 2.3], [-1.573, 4.54, 2.3], [-3.145, 1.816, 2.3], [-9.436, 0.0, 2.872], [-6.291, 0.0, 2.872], [-7.864, 2.724, 2.872], [-3.145, 0.0, 2.872], [-4.718, 2.724, 2.872], [0.0, 0.0, 2.872], [-1.573, 2.724, 2.872], [-9.503, -0.03, 4.786], [-6.25, -0.053, 4.764], [-7.873, 2.679, 4.911], [-3.097, 0.022, 4.796], [-4.693, 2.788, 4.684], [-0.081, 0.034, 4.847], [-1.549, 2.764, 4.833], [-11.09, -0.906, 5.592], [-7.891, -0.825, 5.27], [-9.614, 1.76, 5.362], [-4.602, -0.91, 5.411], [-6.11, 1.758, 5.208], [-1.626, 4.529, 5.615], [-3.125, 1.846, 5.601], [-7.764, 2.617, 6.881], [-6.216, -0.077, 7.595], [-6.193, 1.741, 7.26], [-4.429, 2.543, 7.566], [-7.802, -1.017, 7.31], [-4.636, -0.976, 7.467], [-9.344, 1.816, 7.402], [-9.302, 0.031, 8.019], [-10.974, -0.885, 7.638], [-3.302, 1.847, 8.864], [-10.884, 2.712, 8.21], [-1.555, 4.552, 7.838], [-3.237, -0.07, 8.542], [-1.55, 2.685, 8.573], [-8.119, 3.248, 9.47], [-8.561, -0.131, 9.764], [-10.293, 2.68, 10.051], [-3.424, -0.663, 10.319], [-6.415, 2.734, 10.399], [-1.108, 2.714, 10.422], [-10.229, -0.834, 10.816], [-4.162, 2.884, 10.603], [-1.322, 4.787, 10.796], [-6.976, 0.784, 10.894], [-9.657, 1.762, 12.221], [-4.029, 0.078, 12.242], [-6.818, 3.512, 12.388], [-1.49, 2.3, 12.465], [-3.738, 2.33, 12.936], [-10.077, -0.491, 13.021], [-7.399, 1.381, 13.004], [-6.416, 0.303, 12.986], [-1.812, 0.104, 13.002], [-4.596, 3.459, 13.0], [-9.204, -1.626, 12.941], [-0.88, 4.473, 13.041], [-2.92, 1.116, 14.616], [0.157, 3.434, 14.626], [-5.395, -0.735, 14.616], [-8.394, 2.505, 14.598], [-2.735, 3.891, 14.636], [-0.048, 0.66, 14.609], [-5.548, 1.932, 14.604], [-8.224, -0.192, 14.57], [-1.856, 0.082, 16.189], [-10.062, -0.569, 16.205], [-4.579, 3.496, 16.217], [-7.358, 1.439, 16.179], [-3.714, 2.376, 16.221], [-0.924, 4.468, 16.187], [-6.443, 0.359, 16.185], [-9.204, -1.696, 16.198], [-4.153, 0.214, 16.976], [-1.393, 2.268, 16.93], [-6.896, 3.621, 16.934], [-9.641, 1.587, 16.97], [-1.384, 4.997, 18.434], [-9.646, -1.139, 18.444], [-4.147, 2.938, 18.476], [-6.918, 0.892, 18.434], [-1.806, 2.832, 19.185], [-10.107, 2.127, 19.184], [-4.608, 0.755, 19.204], [-7.333, -1.256, 19.181], [-3.672, -0.306, 19.209], [-0.954, 1.705, 19.169], [-6.48, 3.062, 19.186], [-9.177, 1.039, 19.2], [-2.588, 4.102, 20.789], [-0.145, 0.472, 20.775], [-5.713, 1.79, 20.785], [-8.14, -0.027, 20.837], [-2.822, 1.35, 20.822], [0.068, 3.218, 20.742], [-5.464, -0.881, 20.776], [-8.363, 2.675, 20.744]]}, "structure_relaxed_in_r2scan": {"lattice_angstrom": [[0.0, 5.448, 0.0], [-11.009, -2.724, 0.0], [-2.285, -0.265, 35.911]], "species": ["C", "C", "C", "C", "C", "C", "C", "C", "Sc", "Sc", "Sc", "Sc", "Sc", "Sc", "N", "N", "N", "N", "N", "N", "N", "Sc", "Ga", "Ga", "Ga", "Ga", "Sc", "Ga", "N", "N", "N", "N", "N", "N", "N", "Al", "Al", "Al", "Al", "Al", "Al", "Al", "N", "N", "N", "N", "N", "N", "N", "Ga", "Ga", "Ga", "Ga", "Ga", "Ga", "Ga", "N", "N", "N", "N", "N", "N", "N", "Al", "Al", "Al", "Al", "Al", "Al", "Al", "N", "N", "N", "N", "N", "N", "N", "Ga", "Ga", "Ga", "Ga", "Ga", "Ga", "Ga", "N", "N", "N", "N", "N", "N", "N", "Al", "Al", "Al", "Al", "Al", "Al", "Al", "N", "N", "N", "N", "N", "N", "N", "Ga", "Ga", "Ga", "Ga", "Ga", "Ga", "Ga", "Al", "Al", "N", "Al", "N", "N", "N", "Al", "N", "N", "Al", "N", "Al", "Al", "Sc", "N", "N", "N", "N", "N", "Sc", "Sc", "Sc", "Sc", "Sc", "Sc", "Sc", "Sc", "C", "C", "C", "C", "C", "C", "C", "C", "Ru", "Ru", "Ru", "Ru", "Sc", "Sc", "Sc", "Sc", "C", "C", "C", "C", "C", "C", "C", "C", "Sc", "Sc", "Sc", "Sc", "Sc", "Sc", "Sc", "Sc", "C", "C", "C", "C", "C", "C", "C", "C", "Ru", "Ru", "Ru", "Ru", "Sc", "Sc", "Sc", "Sc"], "cartesian_positions_angstrom": [[-4.897, -0.801, -13.789], [-1.373, 0.132, -13.843], [-9.646, -0.519, -13.806], [-2.244, 1.334, -13.846], [-7.903, 2.484, -13.717], [-4.147, 3.502, -13.804], [-6.7, 1.69, -13.682], [-10.407, 0.651, -13.74], [-1.873, 3.47, -13.085], [-10.02, 2.83, -13.04], [-4.666, 1.291, -12.883], [-6.504, 3.501, -12.326], [-8.265, 0.608, -12.359], [-1.634, 0.868, -11.836], [-6.412, -0.074, -10.81], [-4.853, 2.547, -10.784], [-1.678, 2.757, -10.736], [-3.044, 0.067, -10.593], [-11.006, -2.696, -10.665], [-7.846, 2.74, -10.559], [-9.273, 0.124, -10.492], [-4.722, -0.957, -10.058], [-6.355, 1.693, -9.939], [-3.261, 1.881, -9.904], [-9.425, 1.908, -9.876], [-1.537, 4.49, -9.871], [-10.916, -0.768, -9.882], [-7.845, -0.932, -9.818], [-6.293, 1.78, -7.929], [-3.157, 1.832, -7.934], [-1.56, 4.533, -7.916], [-9.445, 1.843, -7.886], [-7.849, -0.913, -7.858], [-4.724, -0.923, -7.908], [-11.006, -0.89, -7.804], [-3.16, -0.004, -7.36], [-7.854, 2.713, -7.327], [-4.738, 2.722, -7.334], [-6.274, -0.014, -7.309], [-11.004, -2.71, -7.296], [-1.581, 2.723, -7.298], [-9.422, 0.02, -7.295], [-9.427, 0.007, -5.404], [-6.285, -0.001, -5.414], [-7.858, 2.72, -5.425], [-3.141, 0.004, -5.45], [-4.723, 2.718, -5.434], [-0.004, -0.005, -5.406], [-1.588, 2.729, -5.412], [-11.01, -0.903, -4.768], [-7.857, -0.911, -4.762], [-9.432, 1.821, -4.755], [-4.711, -0.912, -4.772], [-6.291, 1.813, -4.759], [-1.58, 4.545, -4.757], [-3.154, 1.812, -4.762], [-11.009, -0.908, -2.798], [-7.864, -0.908, -2.798], [-9.436, 1.816, -2.798], [-4.718, -0.908, -2.798], [-6.291, 1.816, -2.798], [-1.573, 4.54, -2.798], [-3.145, 1.816, -2.798], [-9.436, 0.0, -2.226], [-6.291, 0.0, -2.226], [-7.864, 2.724, -2.226], [-3.145, 0.0, -2.226], [-4.718, 2.724, -2.226], [0.0, 0.0, -2.226], [-1.573, 2.724, -2.226], [-9.436, 0.0, -0.334], [-6.291, 0.0, -0.334], [-7.864, 2.724, -0.334], [-3.145, 0.0, -0.334], [-4.718, 2.724, -0.334], [0.0, 0.0, -0.334], [-1.573, 2.724, -0.334], [-11.009, -0.908, 0.334], [-7.864, -0.908, 0.334], [-9.436, 1.816, 0.334], [-4.718, -0.908, 0.334], [-6.291, 1.816, 0.334], [-1.573, 4.54, 0.334], [-3.145, 1.816, 0.334], [-11.009, -0.908, 2.3], [-7.864, -0.908, 2.3], [-9.436, 1.816, 2.3], [-4.718, -0.908, 2.3], [-6.291, 1.816, 2.3], [-1.573, 4.54, 2.3], [-3.145, 1.816, 2.3], [-9.436, 0.0, 2.872], [-6.291, 0.0, 2.872], [-7.864, 2.724, 2.872], [-3.145, 0.0, 2.872], [-4.718, 2.724, 2.872], [0.0, 0.0, 2.872], [-1.573, 2.724, 2.872], [-9.477, -0.028, 4.735], [-6.251, -0.051, 4.706], [-7.877, 2.703, 4.821], [-3.121, 0.03, 4.802], [-4.642, 2.727, 4.736], [-0.074, 0.041, 4.77], [-1.572, 2.753, 4.837], [-11.042, -0.897, 5.547], [-7.861, -0.833, 5.318], [-9.576, 1.781, 5.305], [-4.658, -0.925, 5.44], [-6.178, 1.766, 5.245], [-1.598, 4.555, 5.592], [-3.116, 1.819, 5.578], [-7.873, 2.655, 7.103], [-6.214, 0.021, 7.895], [-6.286, 1.755, 7.138], [-4.918, 2.708, 7.999], [-7.839, -0.948, 7.261], [-4.693, -0.948, 7.354], [-9.472, 1.812, 7.23], [-9.313, 0.099, 7.962], [-10.959, -0.856, 7.538], [-3.205, 1.841, 7.601], [-10.882, 2.747, 8.113], [-1.556, 4.593, 7.605], [-3.232, -0.014, 8.222], [-1.572, 2.743, 8.264], [-7.487, 3.829, 9.566], [-8.759, 0.214, 9.739], [-10.52, 2.765, 9.945], [-3.412, -0.245, 10.071], [-5.689, 2.657, 9.759], [-1.501, 2.78, 10.166], [-10.344, -0.74, 10.545], [-3.873, 3.221, 10.621], [-1.388, 4.962, 10.642], [-6.919, 0.992, 10.511], [-9.595, 1.927, 11.886], [-4.032, 0.385, 12.06], [-6.694, 3.8, 12.199], [-1.434, 2.465, 12.297], [-3.643, 2.569, 12.834], [-10.066, -0.308, 12.783], [-7.32, 1.651, 12.766], [-6.38, 0.598, 12.744], [-1.766, 0.283, 12.828], [-4.496, 3.711, 12.812], [-9.181, -1.412, 12.706], [-0.867, 4.622, 12.858], [-2.842, 1.356, 14.43], [0.2, 3.626, 14.394], [-5.482, -0.585, 14.389], [-8.227, 2.827, 14.33], [-2.678, 4.124, 14.431], [0.012, 0.852, 14.393], [-5.47, 2.128, 14.403], [-8.223, 0.104, 14.343], [-1.791, 0.316, 15.98], [-10.002, -0.332, 15.963], [-4.549, 3.708, 15.99], [-7.305, 1.674, 15.958], [-3.662, 2.591, 15.989], [-0.861, 4.678, 15.98], [-6.403, 0.578, 15.965], [-9.132, -1.456, 15.964], [-4.097, 0.424, 16.743], [-1.319, 2.503, 16.71], [-6.858, 3.844, 16.72], [-9.582, 1.834, 16.726], [-1.315, 5.242, 18.21], [-9.582, -0.901, 18.219], [-4.09, 3.159, 18.214], [-6.867, 1.103, 18.214], [-1.77, 3.053, 18.958], [-10.011, 2.378, 18.979], [-4.539, 0.995, 18.966], [-7.311, -1.062, 18.969], [-3.641, -0.112, 18.98], [-0.862, 1.968, 18.948], [-6.427, 3.283, 18.964], [-9.146, 1.252, 18.984], [-2.623, 4.257, 20.544], [0.043, 0.818, 20.572], [-5.574, 2.067, 20.537], [-8.206, 0.094, 20.644], [-2.734, 1.546, 20.578], [0.064, 3.522, 20.532], [-5.434, -0.623, 20.549], [-8.248, 2.836, 20.556]]}}], "notes_on_the_results": {"notes": ["in cell 1 the two interfaces together hold much more N than the semiconductor's formula gives, as the search could add and remove atoms; a real contact with less N to draw on could have another barrier", "at electron barriers under 0.21 eV the Fermi level is inside r²SCAN's own conduction band, whose electrons may hold the barrier up", "a negative interface energy may mean that the two crystals gain by reacting, or may come from where a free chemical potential was put in its range. The barrier is that of the arrangements found, and another search could give a different one", "the search could add or remove atoms at the chemical potentials given, as if from a reservoir, and the interface energy includes what that gained; had the two crystals been their only source, with pure elements left over or the alloy's proportions shifted, the same cells would give 1.97 J/m², or less if those elements reacted in turn"]}, "run_times": ["structure search with the learned potential PET-MAD (188 atoms): 939 s on 16 vCPUs (AMD EPYC).", "r²SCAN relaxation in our DFT code (188 atoms): 1,424 s on 16 vCPUs (AMD EPYC).", "r²SCAN single point in our DFT code (188 atoms): 434 s on 16 vCPUs (AMD EPYC)."]}